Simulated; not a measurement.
{"formula": "TaPd8Al2", "space_group": "C2/m", "property": "plasma frequency and Fermi velocity", "method": {"name": "r²SCAN", "program": "The DFT code and BoltzTraP2 26.3.1", "known_error": "In our tests on 28 metals, its plasma frequencies missed the measured ones by 13% in the median and were mostly too high, most of all in the magnets Fe and FeSn, at 1.7 and 2.6 times the measured."}, "notes": ["BoltzTraP2 interpolated the bands from 2646 irreducible k-points. The sums over the Fermi surface are at 300 K, without spin–orbit coupling. The plasma frequency is Drude's, unscreened. All electrons are taken to have one mean free path λ, which isn't calculated. Correlations that make electrons heavier are left out."], "values": {"plasma_frequency_eV": 3.54, "rms_fermi_velocity_1e5_m_per_s": 3.89, "resistivity_times_mean_free_path_1e-16_ohm_m2": 17.1, "lowest_plasma_frequency_eV": 3.01, "highest_plasma_frequency_eV": 3.79, "resistivity_times_mean_free_path_along_best_axis_1e-16_ohm_m2": 15.0, "resistivity_times_mean_free_path_along_worst_axis_1e-16_ohm_m2": 23.3}, "structure": {"cell": {"a": 13.735, "b": 4.032, "c": 6.295, "beta": 110.75}, "sites": [["Ta", "2a", 0, 0, 0], ["Pd", "4i", 0.1099, 0, 0.4599], ["Pd", "4i", 0.1779, 0, 0.9283], ["Pd", "4i", 0.35, 0, 0.7945], ["Pd", "4i", 0.4618, 0, 0.2686], ["Al", "4i", 0.2859, 0, 0.3446]], "relaxed_in": "r²SCAN", "starting_structure": "a calculated one from the Alexandria database"}, "ground_state": {"method": "r²SCAN", "program": "dft", "energy_above_hull_meV_per_atom": 57, "magnetic_order": "none"}, "notes_on_the_results": {"notes": ["The plasma frequency is 3.79 eV at 12° from the normal to the ab plane, 3.77 along b and 3.01 at 12° from a, with a root mean square of 3.54. On their own k-mesh, these sums have 0.47 states per eV and atom at the Fermi level.", "The resistivity times λ is 15.0 × 10⁻¹⁶ Ω m² along b, 15.2 at 2° from the normal to the ab plane and 23.3 at 2° from a, with a harmonic mean of 17.1."]}, "run_times": {"this_property": ["r²SCAN single point with band energies, 10 runs (11 atoms, 300 k-points): from 13 s (bands at 137 k-points) to 59 s (bands at 882 k-points) on 16 vCPUs (Intel Xeon), summing to 5.6 min.", "BoltzTraP2, band interpolation and Boltzmann transport, 4 runs (11 atoms, 6 bands): from 3 s (137 irreducible k-points) to 28 s (2,646 irreducible k-points) on 4 vCPUs (Intel Xeon), summing to 44 s.", "Together these used 93 vCPU-minutes."]}}